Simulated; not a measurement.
{"formula": "Na3BiO3", "space_group": "I-43m", "property": "lattice thermal conductivity", "of": {"temperature_K": 600}, "method": {"name": "the phonons' Boltzmann equation with three-phonon, four-phonon and isotope scattering, and wave-like tunnelling between branches, on forces from r²SCAN", "program": "The DFT code, phono3py 4.13 and FourPhonon 1.3, with our own scripts for the force constants", "known_error": "In our tests near 300 K, some in PBEsol, crystals that were too anharmonic for this method or had imaginary modes came out at 0.3 to 4 times the measured value."}, "notes": ["The crystal is taken as perfectly ordered, and any mixing of its elements on one kind of site, as in a solid solution, would usually lower the conductivity, and greatly if their masses differ widely.", "Wavevectors q are in the reciprocal axes of the conventional cell.", "The vibrations are calculated without spin–orbit coupling, which can shift them with such heavy atoms.", "The remaining notes are on the crystal's structure and ground state.", "With spin–orbit coupling a gap in r²SCAN is usually too narrow, so it needn't be nearer the real one than the gap without."], "caution": "Some of these results are doubtful; see the notes after them.", "values": {"conductivity_W_per_m_K": null}, "structure": {"cell": {"a": 9.606}, "sites": [["Na", "24g", 0.1229, 0.1229, 0.4021], ["Bi", "8c", 0.3575, 0.3575, 0.3575], ["O", "24g", 0.1289, 0.1289, 0.6436]], "relaxed_in": "r²SCAN", "starting_structure": "a calculated one from the Materials Project"}, "ground_state": {"method": "r²SCAN", "program": "dft", "energy_above_hull_meV_per_atom": 0, "magnetic_order": "none"}, "notes_on_the_results": {"notes": ["The conductivity isn't settled, since in displacements as large as thermal motion's at 600 K the cubic forces are 30.4% of the harmonic ones, and we trust force constants of the lattice at rest only up to 30%. The fitted force constants give no imaginary phonon.", "Its phonons' widths are on average 8.4% of their frequencies, where we trust this perturbation theory only up to 8%. Without four-phonon scattering, whose calculated rates are unsure once they are so high, the mean width would be 5.2%. The mesh of phonons is too coarse for it. The solution itself came to 1.23 W/(m K), as a mean over directions. That and the figures below may be far off, and count as no values. In our tests, crystals that were too anharmonic mostly came out at 0.4 to 0.9 times their measured conductivities, but CuI at 4 times. The force constants were fitted to the forces in 46 randomly displaced supercells, with Born charges found by perturbation theory with r²SCAN.", "The heat capacity is 2.51 MJ/(m³ K). In displacements as large as classical thermal motion's, the cubic forces are 30% of the harmonic ones. The strongest bonds set that figure, which says little of a loosely held atom. Over all the modes, most of which carry little heat, the phonons' widths are on average 8.4% of their frequencies, and would be 5.2% without four-phonon scattering. Four-phonon collisions make 12% of the scattering of those that carry the heat.", "Half of the heat is carried by phonons below 37 cm⁻¹, and nine tenths below 74, in a spectrum that reaches 633 and whose widest gap runs from 360 to 537. Half is carried by free paths of over 19 nm, in modes that hold 0.36% of the heat capacity. Half is carried by phonons that are faster than 2.2 km/s, and half by those that live longer than 6.1 ps. These medians follow whichever modes still carry the heat, so more scattering can raise them.", "By frequency, 69% of the heat is carried below 40 cm⁻¹, and from there, in steps of 20 cm⁻¹, the shares are 15, 7, 1, 0, 1, 0, 0 and 1%, with 5% above 200. By branch, counted from the lowest at each wavevector, the first 6 carry 17, 49, 18, 1, 2 and 1%, and the other 78 together 12%.", "These are the 8 modes with the largest shares of the heat on this mesh of 125 wavevectors, each with its number of equivalent wavevectors, its frequency, speed and lifetime, and their joint share: branch 2 at q = (1/5, 1/5, 0), ×12, 24 cm⁻¹, 2.4 km/s, 26 ps, 30.1%; branch 3 at q = (1/5, 1/5, 0), ×12, 39 cm⁻¹, 3.6 km/s, 5.8 ps, 15.7%; branch 1 at q = (2/5, 0, 0), ×6, 33 cm⁻¹, 2.1 km/s, 16 ps, 5.9%; branch 2 at q = (2/5, 0, 0), ×6, 33 cm⁻¹, 2.1 km/s, 16 ps, 5.9%; branch 2 at q = (3/5, 1/5, 0), ×24, 48 cm⁻¹, 1.6 km/s, 7.1 ps, 4.7%; branch 2 at q = (2/5, 2/5, 0), ×12, 46 cm⁻¹, 2.0 km/s, 8.2 ps, 4.7%; branch 1 at q = (1/5, 1/5, 0), ×12, 23 cm⁻¹, 2.3 km/s, 4.2 ps, 4.5%; branch 1 at q = (2/5, 1/5, 1/5), ×24, 38 cm⁻¹, 1.8 km/s, 4.2 ps, 4.2%. The modes nearest Γ also stand for the longer waves that the mesh misses, so their shares, and those of the lowest frequencies, depend on the mesh.", "It would be 10% higher without four-phonon scattering, the same with one isotope of each element, and the same by relaxation times. Tunnelling between modes gives 37% of it, or 0.45 W/(m K), which is left out of the shares of the heat above. Our own correction for the longest sound waves, which phono3py's mesh samples poorly, gives 16% of the conductivity. In grains of 100 nm, whose walls scatter every phonon, it is 1.04 W/(m K), or 85% as much. That includes 0.45 W/(m K) of tunnelling, which was calculated again with the walls' scattering added to the modes' widths. Of the heat in those grains, tunnelling aside, half is carried below 39 cm⁻¹ and nine tenths below 84, and the lowest three branches carry 80%. Tunnelling isn't calculated again for the mean values without four-phonon scattering and with one isotope of each element, but is held at 0.45 W/(m K).", "By the fitted force constants, the lowest optical mode at Γ is 65 cm⁻¹, with 86% of its kinetic energy on Bi and 10% on O; and the lowest mode of the waves that double the cell, at N, is 49 cm⁻¹, with 71% of its kinetic energy on Bi, 17% on Na and 12% on O. A mode can be low because its atoms are heavy, so these shares needn't show which atom is held most loosely.", "At 600 K its phonons are strongly damped. Heat then also shifts their frequencies, which is left out, and can change the value by a third or more.", "A separate calculation of its harmonic spectrum, by frozen waves, found no imaginary mode at its own wavevectors.", "The remaining notes are on the crystal's structure and ground state.", "Learned potentials relaxed some other structures of this formula and put them higher, and DFT didn't calculate them, so one may still be lower.", "Without spin–orbit coupling, a wide gap in r²SCAN of an oxide of Bi is typically within about 10% of the measured edge of absorption."]}, "run_times": {"this_property": ["Drawing of randomly displaced supercells: 3 s on 4 vCPUs (AMD EPYC).", "r²SCAN single point, 46 runs: from 9 s (112 atoms, 2 k-points) to 65 s (140 atoms, 2×2×2 k-mesh) on 16 vCPUs, summing to 15 min.", "r²SCAN single point, 4 runs: from 22 s (84 atoms, 2 k-points) to 27 s (112 atoms, 1 k-point) on 4 vCPUs (AMD EPYC), summing to 95 s.", "r²SCAN DFPT permittivity and Born charges with their ground state (28 atoms, 3×3×3 k-mesh, further k-points of its own for the field's response): 16 s on 16 vCPUs (AMD EPYC).", "phono3py and FourPhonon, phonon Boltzmann transport with three-phonon scattering and randomly sampled four-phonon processes, after a fit of force constants to given forces (28 atoms, 125 three-phonon q-points): 99 s on 16 vCPUs (Intel Xeon).", "Together these used 4.7 vCPU-hours."]}}